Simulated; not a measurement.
{"formula": "Sc3MoO7", "space_group": "C222_1", "property": "surface energy and band edges", "of": {"face": "(0 1 1)", "terminations": ["3 O, with 2 O at 0.28 Å beneath it as cut", "3 O, with 2 O at 0.28 Å beneath it as cut"]}, "method": {"name": "r²SCAN+U (U = 2.7 eV on Mo) on a slab", "program": "dft"}, "notes": ["Those differ slightly, which adds to the error of any difference between the runs, and can by itself fail a check.", "The cut breaks 13.7 Sc–O (2.09 to 2.30 Å) and 2.3 Mo–O (1.96 Å) bonds per nm², for the two new faces together.", "The slab's two sides end in the same planes, but their atoms may lie differently, so its energy and stress are their means, and any pair of numbers has one for each.", "In the slab, the orbitals that have a U started from the crystal's own filling. The free atoms were slightly shaken. The outer ions' other fillings weren't searched, and one may lie lower.", "The slab is bare and stoichiometric. A learned potential (PET-OMat) chose its cut and starting positions, from which r²SCAN+U relaxed it, with its middle held.", "The remaining notes are on the crystal's structure and ground state.", "The gap in r²SCAN+U may be too narrow, but a U on Mo or W can also open a gap in a crystal that is really a metal.", "r²SCAN+U can choose the wrong magnetic order, or give one to a crystal that really has none.", "A U can give moments to a compound with one d electron that really has none, as it does the metal SrVO₃, and VO₂, whose ions really pair."], "caution": "Some of these results are doubtful; see the notes after them.", "structure": {"cell": {"a": 7.177, "b": 9.969, "c": 7.013}, "sites": [["Sc", "4a", 0.0437, 0, 0], ["Sc", "8c", 0.2298, 0.2653, 0.7571], ["Mo", "4a", 0.5055, 0, 0], ["O", "4b", 0, 0.1299, 0.25], ["O", "4b", 0, 0.5872, 0.25], ["O", "4b", 0, 0.8596, 0.25], ["O", "8c", 0.188, 0.3685, 0.0436], ["O", "8c", 0.2114, 0.3763, 0.4702]], "relaxed_in": "r²SCAN+U (U = 2.7 eV on Mo)", "starting_structure": "a calculated one from the Alexandria database", "slab": {"atoms": 88, "thickness_A": 11.5, "surface_cell": {"a": 7.18, "b": 12.19, "gamma": 90.0}}}, "values": {"mean_surface_energy_J_per_m2": null, "ionisation_energy_eV": null, "electron_affinity_eV": null}, "ground_state": {"method": "r²SCAN+U", "program": "dft", "energy_above_hull_meV_per_atom": 78, "magnetic_order": "ferromagnetic", "kind_of_order_is_decided_in_this_method": false}, "notes_on_the_results": {"notes": ["The slab, or the cell that it's set against, may not have kept the crystal's state of spins and orbitals. So its figures are unreliable, and none is given as a value.", "The remaining notes are on the crystal's structure and ground state.", "The magnetic order is undecided, since the lowest states are too close to rank with confidence.", "The gap depends on the order: in r²SCAN+U and on the same k-points, another state, with opposed spins and no net moment, has a gap that is 0.27 eV wider."], "on_the_method": {"known_error": "None applies, since it gives no value."}}, "run_times": {"this_property": ["The learned potential PET-OMat, first guess at the structure, which DFT may not use (22 atoms): 14 s on 4 vCPUs (Intel Xeon).", "The learned potential PET-OMat, screening and relaxations of candidate slabs, 4 runs: from 4.0 min (at most 200 atoms, 2 faces) to 12 min (at most 96 atoms, 12 faces) on 16 vCPUs, summing to 28 min.", "r²SCAN+U relaxation in a fixed cell, 9 runs (spin-polarised): from 28 s (22 atoms, 54 k-points, 5 steps) to 6.3 min (88 atoms, 6 k-points, cell with vacuum, 15 steps) on 16 vCPUs (AMD EPYC), summing to 21 min.", "r²SCAN+U single point, 3 runs (22 atoms, spin-polarised): from 37 s (54 k-points) to 45 s (60 k-points) on 4 vCPUs (AMD EPYC), summing to 2.0 min.", "r²SCAN+U single point, 12 runs (spin-polarised): from 24 s (44 atoms, 36 k-points) to 3.6 min (88 atoms, 12 k-points, cell with vacuum) on 16 vCPUs, summing to 17 min.", "r²SCAN+U single point with band energies, 2 runs (66 atoms, bands at 20 k-points, spin-polarised, cell with vacuum): 2.0 min (16 k-points) and 2.6 min (20 k-points) on 16 vCPUs (AMD EPYC).", "r²SCAN+U single point with band energies (22 atoms, 32 k-points, bands at 1 k-point, spin-polarised): 23 s on 4 vCPUs (AMD EPYC).", "HSE06 single point with band energies (22 atoms, 32 k-points, bands at 1 k-point, spin-polarised): 92 s on 16 vCPUs (AMD EPYC).", "PBEsol+U single point, 2 runs (22 atoms, 8 k-points, spin-polarised): 9 to 10 s each on 4 vCPUs (Intel Xeon).", "PBEsol+U search for the lowest filling of the orbitals (22 atoms, 8 k-points, spin-polarised, light settings): 67 s on 4 vCPUs (Intel Xeon).", "HSE06 single point with band energies (22 atoms, 32 k-points, bands at 1 k-point, spin-polarised): 2.6 min on 16 vCPUs (AMD EPYC).", "HSE06 single point (44 atoms, 9 k-points, spin-polarised, cell with vacuum): 38 min on 16 vCPUs (AMD EPYC).", "r²SCAN+U single point, 2 runs (132 atoms, spin-polarised, cell with vacuum): 40 min (9 k-points) and 3.7 h (48 k-points) on 32 vCPUs.", "Together these used 171 vCPU-hours.", "These runs were for 4 cuts of its faces together."]}}